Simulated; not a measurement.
{"formula": "V5As3", "space_group": "I4/mcm", "property": "magnetic ordering temperature, exchange couplings and magnons", "method": {"name": "r²SCAN linear response, with a classical Monte Carlo", "program": "The DFT code and UppASD 6.0.2"}, "notes": ["The spins are turned slightly, with all the electrons free to relax, and the energy is mapped on E = −Σ J e·e over pairs of unit vectors, so a positive J favours parallel spins.", "The response is on a k-mesh of 648 points, with 172 empty bands and a smearing of 0.1 eV.", "The Curie–Weiss temperature is much rougher than an ordering temperature, and can have the wrong sign where couplings compete.", "A coupling's neighbours are the number of such pairs that an atom of its first site has, on average.", "An element's sites are numbered as they come in the structure.", "The remaining notes are on the crystal's structure and ground state.", "A real form can lie above another if it is made at high pressure or temperature. DFT can also misrank two forms, as r²SCAN puts rutile above anatase, and hcp Co above bcc.", "r²SCAN can give a metal moments that are too large, or that the real one lacks, and can choose the wrong order."], "caution": "Some of these results are doubtful; see the notes after them.", "values": {"neel_temperature_K": 243, "mean_field_temperature_K": 589, "curie_weiss_temperature_K": -687, "model_keeps_the_order": true, "magnon_bandwidth_meV": 287, "fastest_magnon_speed_km_per_s": 53, "mean_spins_with_what_they_induce_μB": {"V2": 1.06}, "chief_couplings": [{"pair": "V2–V2", "distance_Å": 2.59, "neighbours": 1, "spins": "opposed", "J_meV": -81.4}, {"pair": "V2–V2", "distance_Å": 2.89, "neighbours": 2, "spins": "opposed", "J_meV": -36.3}, {"pair": "V2–V2", "distance_Å": 3.15, "neighbours": 2, "spins": "opposed", "J_meV": -11.6}, {"pair": "V2–V2", "distance_Å": 3.24, "neighbours": 2, "spins": "parallel", "J_meV": -3.1}, {"pair": "V2–V2", "distance_Å": 4.08, "neighbours": 2, "spins": "parallel", "J_meV": 3.8}, {"pair": "V2–V2", "distance_Å": 4.54, "neighbours": 4, "spins": "parallel", "J_meV": -4.8}, {"pair": "V2–V2", "distance_Å": 5.41, "neighbours": 1, "spins": "parallel", "J_meV": 8.2}, {"pair": "V2–V2", "distance_Å": 5.55, "neighbours": 2, "spins": "opposed", "J_meV": 6.7}]}, "structure": {"cell": {"a": 9.513, "c": 4.906}, "sites": [["V", "4b", 0, 0.5, 0.25], ["V", "16k", 0.0801, 0.2272, 0], ["As", "4a", 0, 0, 0.25], ["As", "8h", 0.1625, 0.6625, 0]], "relaxed_in": "r²SCAN", "starting_structure": "a calculated one from the Materials Project"}, "ground_state": {"method": "r²SCAN", "program": "dft", "energy_above_hull_meV_per_atom": 99, "magnetic_order": "antiferromagnetic"}, "notes_on_the_results": {"notes": ["With all its spins parallel, the crystal lies 16 meV per spin above this order in r²SCAN, which is far less than in the model. So its spins don't follow the model, and none of these values can be relied on.", "In this calculation it is a metal.", "All of one atom's couplings add up to: V2 +152 meV. In such a sum each counts as positive where it favours this order. The model fades them out between 7 and 14 Å, and each sum is of the faded ones, though the chief couplings are given whole. In the model, parallel spins lie 165 meV per spin above this order, with the structure held.", "In the model this order is stable against every small turn, so no spiral, canting or other order lies lower.", "Moments this small change their size as they turn, which the model leaves out, so the temperatures may be wrong by a factor of two or more. Couplings that oppose this order cancel 33% of those that favour it. The Monte Carlo's figure is sensitive to errors in that share.", "The magnons are from linear spin-wave theory without anisotropy. The higher magnons would be broadened by the electrons' spin flips. The model holds these small moments at a fixed size, so its magnons may be far off.", "The remaining notes are on the crystal's structure and ground state.", "Another structure of this formula, one from the Materials Project in space group Pnma, lies 74 meV per atom below the crystal."]}, "run_times": {"this_property": ["r²SCAN single point (16 atoms, 81 k-points, spin-polarised, light settings): 17 s on 4 vCPUs (AMD EPYC).", "r²SCAN single point with exchange couplings (16 atoms, 648 k-points, spin-polarised): 4.3 h on 16 vCPUs (AMD EPYC).", "UppASD, classical Heisenberg Monte Carlo temperature scan with the model's ground state and spin waves (8 spins and 1,668 couplings per cell, supercells of some thousands of spins): 26 s on 16 vCPUs (Intel Xeon).", "Together these used 69 vCPU-hours."]}}